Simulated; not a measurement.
{"film": "amorphous Ga–Zn oxide (Ga:Zn = 1:5)", "defect": "none", "method": "Plane-wave PAW DFT in VASP 6.6.1, with the potentials In_d, Ga_d_GW, Zn, O and H, at 450 eV, in a periodic amorphous cell of about 72 metal atoms, made self-consistent at the one k-point (¼, ¼, ¼). Each run begins with a rough one in PBEsol, which in a charged cell gives a BRMIX warning, as it starts from neutral atoms. Every run is a single point at a structure that r²SCAN relaxed in our DFT code, in a cell that a learned potential had quenched. The O K edge is the absorption of X-rays by one O's 1s electron, in the dipole approximation, as the mean of three polarisations. The cell is made self-consistent, without spin, with a whole 1s electron or half of one taken from that O and from the cell, in the meta-GGA r²SCAN or LAK. With that density held, the empty levels are found at four special k-points. A line's energy is its level, plus the cost in total energy of the whole hole in the same functional, plus one constant for each method, which puts crystalline ZnO's highest peak at 537.6 eV, the median of seven published spectra, which span 1.1 eV. Lines are Gaussians, 1 eV wide at half height, and there are no vibrations or excitations of a second electron. Everything is for 528 to 548 eV. The edge is where the cross-section first reaches 0.25 Mb, the mean energy is weighted by it, and a peak is a maximum that stands out by 3% of the highest. An initial-state shift is the depth of r²SCAN's 1s level with no hole, less the mean in the perfect cell. The O were drawn at random. In, Ga and Zn count as bonded to O within 2.65, 2.35 and 2.5 Å, and to H within 2.45, 2.2 and 2.25, and H to O within 1.3.", "film's_making": "The film is modelled by 7 cubic, periodic and stoichiometric cells of 150 atoms, with no surface and no hydrogen of their own. A learned potential cooled each from a melt, at 30 K/ps from 1,900 to 700 K, at no pressure. Most compositions were cooled more slowly, but those like this one then tend to crystallise. 1 more of this film's cells was dropped for beginning to crystallise. r²SCAN relaxed the cells to zero pressure, though a cube keeps a shear stress of about 1 GPa, and aged them: it put a vacancy (neutral, and +2) or a proton at each O, or a hydride beside each metal atom, relaxed, undid that and relaxed again, and kept any form that was over 0.04 eV lower with no O–O or metal–metal bond. A wider search can still find lower ones. A sputtered or ALD film isn't made so, and its structure may differ.", "known_errors": "At three sites in r²SCAN with a whole hole, a 3×3×3 mesh in place of the four k-points changed the cross-section by 1% on average, and moved the edge and peaks by at most 0.1 eV, though a faint peak can come or go. No larger cell was tried, and no second code has repeated a spectrum.", "lab_check": "Six measured peaks of crystalline β-Ga₂O₃, In₂O₃ and Mg(OH)₂ were compared with our nearest ones. On the scale that we had fixed beforehand, from the highest peaks of ZnO and MgO, r²SCAN's with a whole hole were 1.0 eV off on average, or 30% of the peaks' spacing, which misses our bar of 15%. That matched different peaks of MgO, so after seeing the spectra we set the scale here on ZnO alone. On it the miss is 0.5 eV (15%) with a whole hole in either functional, which is no fresh test. Half a hole does as well on the oxides, but gives no separate first peak in the hydroxide. The heights weren't checked, and we found no measured spectrum of a film like these or of a defect.", "series": "O K edges: perfect cells of amorphous Ga–Zn oxide (Ga:Zn = 1:5)", "cell": {"name": "cell 4", "atoms": "Ga12 Zn60 O78", "side_Å": 12.46, "film's_density_g/cm³": 5.27}, "atoms": [{"O": "atom 113", "neighbours_(and_how_many_O_each_metal_has)": "Ga at 1.90 Å (4 O), Zn at 1.96 Å (4 O), Zn at 1.98 Å (4 O), Zn at 2.36 Å (5 O)", "initial-state_shift_in_r²SCAN_eV": 0.36, "cross-section_in_Mb_at_every_0.5_eV_from_528_eV": {"r²SCAN, whole hole": "0.00 0.00 0.00 0.00 0.00 0.00 0.01 0.05 0.12 0.29 0.59 0.90 1.11 1.18 1.10 1.01 1.01 1.02 1.00 0.93 0.76 0.62 0.52 0.41 0.33 0.32 0.33 0.36 0.41 0.44 0.42 0.39 0.38 0.37 0.37 0.37 0.36 0.36 0.36 0.34 0.30"}, "peaks_in_eV_(and_Mb)": {"r²SCAN, whole hole": "534.4 (1.18), 542.5 (0.44)", "r²SCAN, half a hole": "537.2 (1.30), 542.3 (0.54)", "LAK, whole hole": "534.5 (1.07), 542.6 (0.44)"}, "edge_eV": {"r²SCAN, whole hole": 532.42, "r²SCAN, half a hole": 532.31, "LAK, whole hole": 532.21}, "mean_energy_eV": {"r²SCAN, whole hole": 538.43, "r²SCAN, half a hole": 538.73, "LAK, whole hole": 538.36}}, {"O": "atom 145", "neighbours_(and_how_many_O_each_metal_has)": "Zn at 1.88 Å (3 O), Zn at 1.96 Å (4 O), Zn at 2.00 Å (4 O), Zn at 2.08 Å (4 O)", "initial-state_shift_in_r²SCAN_eV": 0.29, "cross-section_in_Mb_at_every_0.5_eV_from_528_eV": {"r²SCAN, whole hole": "0.00 0.00 0.00 0.00 0.00 0.01 0.03 0.10 0.24 0.46 0.69 0.84 0.86 0.89 0.89 0.78 0.79 0.91 0.99 1.02 0.90 0.67 0.52 0.45 0.44 0.48 0.50 0.52 0.50 0.43 0.37 0.36 0.37 0.39 0.40 0.40 0.39 0.37 0.35 0.38 0.39"}, "peaks_in_eV_(and_Mb)": {"r²SCAN, whole hole": "534.8 (0.90), 537.4 (1.02), 541.6 (0.52), 545.4 (0.40)", "r²SCAN, half a hole": "534.6 (0.90), 537.5 (1.33), 541.2 (0.68)", "LAK, whole hole": "533.3 (0.80), 534.7 (0.82), 537.2 (0.96), 541.3 (0.51), 545.4 (0.39)"}, "edge_eV": {"r²SCAN, whole hole": 532.02, "r²SCAN, half a hole": 531.84, "LAK, whole hole": 531.79}, "mean_energy_eV": {"r²SCAN, whole hole": 538.67, "r²SCAN, half a hole": 538.96, "LAK, whole hole": 538.58}}, {"O": "atom 83", "neighbours_(and_how_many_O_each_metal_has)": "Zn at 1.98 Å (4 O), Zn at 2.00 Å (4 O), Zn at 2.03 Å (4 O), Zn at 2.04 Å (4 O)", "initial-state_shift_in_r²SCAN_eV": 0.33, "cross-section_in_Mb_at_every_0.5_eV_from_528_eV": {"r²SCAN, whole hole": "0.00 0.00 0.00 0.00 0.00 0.00 0.01 0.06 0.20 0.42 0.59 0.82 1.12 1.30 1.33 1.21 0.97 0.83 0.89 0.81 0.62 0.51 0.42 0.37 0.38 0.35 0.31 0.32 0.36 0.41 0.42 0.41 0.39 0.37 0.39 0.41 0.39 0.36 0.35 0.36 0.37"}, "peaks_in_eV_(and_Mb)": {"r²SCAN, whole hole": "534.8 (1.34), 537.1 (0.90), 542.8 (0.42), 545.4 (0.41)", "r²SCAN, half a hole": "535.2 (1.44), 536.9 (1.27), 542.4 (0.50)", "LAK, whole hole": "534.7 (1.34), 537.0 (0.85), 542.8 (0.40), 545.4 (0.40)"}, "edge_eV": {"r²SCAN, whole hole": 532.11, "r²SCAN, half a hole": 531.89, "LAK, whole hole": 532.02}, "mean_energy_eV": {"r²SCAN, whole hole": 538.35, "r²SCAN, half a hole": 538.54, "LAK, whole hole": 538.3}}, {"O": "atom 109", "neighbours_(and_how_many_O_each_metal_has)": "Ga at 1.82 Å (4 O), Zn at 1.96 Å (4 O), Zn at 1.97 Å (4 O)", "initial-state_shift_in_r²SCAN_eV": -0.17, "cross-section_in_Mb_at_every_0.5_eV_from_528_eV": {"r²SCAN, whole hole": "0.00 0.00 0.00 0.00 0.00 0.01 0.03 0.09 0.23 0.42 0.60 0.81 1.01 1.14 1.20 1.07 0.91 0.85 0.86 0.76 0.68 0.64 0.52 0.41 0.34 0.32 0.35 0.39 0.41 0.43 0.43 0.41 0.41 0.38 0.38 0.37 0.38 0.39 0.39 0.40 0.39"}, "peaks_in_eV_(and_Mb)": {"r²SCAN, whole hole": "534.9 (1.20), 542.7 (0.44)", "r²SCAN, half a hole": "535.2 (1.22), 542.5 (0.53)", "LAK, whole hole": "534.8 (1.20), 542.8 (0.43)"}, "edge_eV": {"r²SCAN, whole hole": 532.07, "r²SCAN, half a hole": 532.06, "LAK, whole hole": 531.94}, "mean_energy_eV": {"r²SCAN, whole hole": 538.52, "r²SCAN, half a hole": 538.83, "LAK, whole hole": 538.42}}, {"O": "atom 142", "neighbours_(and_how_many_O_each_metal_has)": "Zn at 2.01 Å (4 O), Zn at 2.01 Å (4 O), Zn at 2.02 Å (4 O), Zn at 2.06 Å (4 O)", "initial-state_shift_in_r²SCAN_eV": 0.26, "cross-section_in_Mb_at_every_0.5_eV_from_528_eV": {"r²SCAN, whole hole": "0.00 0.00 0.00 0.00 0.00 0.00 0.01 0.06 0.20 0.45 0.71 0.95 1.19 1.26 1.12 1.01 0.96 0.91 0.91 0.87 0.74 0.59 0.47 0.37 0.33 0.31 0.31 0.32 0.32 0.33 0.37 0.40 0.42 0.42 0.41 0.39 0.33 0.31 0.35 0.37 0.34"}, "peaks_in_eV_(and_Mb)": {"r²SCAN, whole hole": "534.4 (1.27), 544.2 (0.43)", "r²SCAN, half a hole": "534.7 (1.23), 537.3 (1.20), 543.9 (0.51), 546.9 (0.41)", "LAK, whole hole": "534.3 (1.16), 544.3 (0.43)"}, "edge_eV": {"r²SCAN, whole hole": 532.13, "r²SCAN, half a hole": 531.97, "LAK, whole hole": 531.96}, "mean_energy_eV": {"r²SCAN, whole hole": 538.27, "r²SCAN, half a hole": 538.49, "LAK, whole hole": 538.17}}, {"O": "atom 126", "neighbours_(and_how_many_O_each_metal_has)": "Ga at 1.84 Å (4 O), Zn at 1.88 Å (4 O), Zn at 1.91 Å (4 O)", "initial-state_shift_in_r²SCAN_eV": -0.18, "cross-section_in_Mb_at_every_0.5_eV_from_528_eV": {"r²SCAN, whole hole": "0.00 0.00 0.00 0.00 0.00 0.00 0.01 0.05 0.17 0.39 0.63 0.75 0.82 0.80 0.79 0.88 1.00 1.14 1.11 0.90 0.76 0.64 0.54 0.50 0.45 0.42 0.43 0.44 0.44 0.42 0.36 0.31 0.28 0.27 0.29 0.32 0.36 0.41 0.44 0.48 0.49"}, "peaks_in_eV_(and_Mb)": {"r²SCAN, whole hole": "534.1 (0.82), 536.7 (1.16)", "r²SCAN, half a hole": "536.9 (1.35)", "LAK, whole hole": "536.6 (1.14)"}, "edge_eV": {"r²SCAN, whole hole": 532.21, "r²SCAN, half a hole": 532.16, "LAK, whole hole": 532.09}, "mean_energy_eV": {"r²SCAN, whole hole": 538.7, "r²SCAN, half a hole": 539.04, "LAK, whole hole": 538.62}}, {"O": "atom 138", "neighbours_(and_how_many_O_each_metal_has)": "Zn at 1.95 Å (4 O), Zn at 1.97 Å (4 O), Zn at 1.98 Å (4 O), Zn at 1.99 Å (4 O)", "initial-state_shift_in_r²SCAN_eV": 0.0, "cross-section_in_Mb_at_every_0.5_eV_from_528_eV": {"r²SCAN, whole hole": "0.00 0.00 0.00 0.00 0.00 0.00 0.02 0.06 0.17 0.36 0.56 0.79 0.96 1.01 0.97 0.98 0.97 0.92 0.88 0.80 0.79 0.73 0.61 0.59 0.58 0.51 0.45 0.39 0.35 0.37 0.40 0.42 0.40 0.37 0.35 0.35 0.40 0.43 0.41 0.39 0.36"}, "peaks_in_eV_(and_Mb)": {"r²SCAN, whole hole": "534.4 (1.01), 543.5 (0.42), 546.5 (0.43)", "r²SCAN, half a hole": "536.7 (1.08), 543.1 (0.52), 546.1 (0.49)", "LAK, whole hole": "534.2 (0.98), 535.7 (0.95), 543.5 (0.39), 546.6 (0.42)"}, "edge_eV": {"r²SCAN, whole hole": 532.23, "r²SCAN, half a hole": 532.05, "LAK, whole hole": 532.14}, "mean_energy_eV": {"r²SCAN, whole hole": 538.7, "r²SCAN, half a hole": 538.94, "LAK, whole hole": 538.63}}, {"O": "atom 121", "neighbours_(and_how_many_O_each_metal_has)": "Zn at 1.96 Å (4 O), Zn at 1.97 Å (4 O), Zn at 2.02 Å (4 O), Zn at 2.07 Å (4 O)", "initial-state_shift_in_r²SCAN_eV": 0.01, "cross-section_in_Mb_at_every_0.5_eV_from_528_eV": {"r²SCAN, whole hole": "0.00 0.00 0.00 0.00 0.00 0.00 0.02 0.06 0.17 0.33 0.56 0.85 1.04 1.11 1.14 1.09 1.00 0.95 0.94 0.88 0.76 0.67 0.61 0.54 0.47 0.41 0.37 0.35 0.38 0.40 0.37 0.36 0.35 0.34 0.33 0.32 0.30 0.29 0.33 0.37 0.35"}, "peaks_in_eV_(and_Mb)": {"r²SCAN, whole hole": "534.9 (1.14), 542.4 (0.40)", "r²SCAN, half a hole": "535.2 (1.15), 537.0 (1.24), 542.0 (0.52)", "LAK, whole hole": "534.8 (1.13), 542.4 (0.39)"}, "edge_eV": {"r²SCAN, whole hole": 532.28, "r²SCAN, half a hole": 532.18, "LAK, whole hole": 532.23}, "mean_energy_eV": {"r²SCAN, whole hole": 538.35, "r²SCAN, half a hole": 538.64, "LAK, whole hole": 538.29}}], "mean_spectrum_of_those_atoms": {"cross-section_in_Mb_at_every_0.5_eV_from_528_eV": {"r²SCAN, whole hole": "0.00 0.00 0.00 0.00 0.00 0.00 0.02 0.07 0.19 0.39 0.62 0.84 1.01 1.09 1.07 1.00 0.95 0.94 0.95 0.87 0.75 0.63 0.53 0.45 0.42 0.39 0.38 0.39 0.39 0.40 0.39 0.38 0.37 0.36 0.36 0.37 0.36 0.36 0.37 0.38 0.38", "r²SCAN, half a hole": "0.00 0.00 0.00 0.00 0.00 0.02 0.05 0.13 0.24 0.37 0.52 0.70 0.87 1.00 1.07 1.08 1.08 1.14 1.20 1.17 1.04 0.86 0.72 0.62 0.55 0.51 0.50 0.50 0.51 0.50 0.48 0.47 0.45 0.44 0.43 0.42 0.42 0.42 0.43 0.42 0.40", "LAK, whole hole": "0.00 0.00 0.00 0.00 0.00 0.01 0.03 0.10 0.24 0.45 0.66 0.85 0.99 1.04 1.02 0.96 0.92 0.92 0.91 0.81 0.70 0.60 0.50 0.43 0.40 0.38 0.37 0.37 0.38 0.39 0.38 0.37 0.36 0.35 0.36 0.36 0.36 0.36 0.37 0.38 0.36"}, "peaks_in_eV_(and_Mb)": {"r²SCAN, whole hole": "534.6 (1.09)", "r²SCAN, half a hole": "537.1 (1.21)", "LAK, whole hole": "534.6 (1.05)"}, "edge_eV": {"r²SCAN, whole hole": 532.18, "r²SCAN, half a hole": 532.05, "LAK, whole hole": 532.03}, "mean_energy_eV": {"r²SCAN, whole hole": 538.5, "r²SCAN, half a hole": 538.77, "LAK, whole hole": 538.42}}, "run_times": ["r²SCAN ground state, with core levels and field gradients, in VASP (150 atoms): 489 s on 16 vCPUs (AMD EPYC).", "r²SCAN single point with a core hole, and its absorption at that density, in VASP, 8 runs (150 atoms): 975 to 2,196 s each on 16 vCPUs (AMD EPYC, Intel Xeon).", "r²SCAN single point with half a core hole, and its absorption at that density, in VASP, 8 runs (150 atoms): 1,105 to 2,581 s each on 16 vCPUs (AMD EPYC, Intel Xeon).", "LAK single point with a core hole, and its absorption at that density, in VASP, 8 runs (150 atoms): 1,252 to 2,159 s each on 16 vCPUs (AMD EPYC, Intel Xeon).", "LAK ground state, with core levels and field gradients, in VASP (150 atoms): 1,594 s on 16 vCPUs (Intel Xeon)."]}